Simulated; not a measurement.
{"formula": "NaTlThCl6", "space_group": "P-31c", "property": "effective masses", "method": {"name": "r²SCAN+rVV10 without spin–orbit coupling or phonons, as the bare bands' conductivity masses, averaged over each edge's carriers at 300 K", "program": "The DFT code and BoltzTraP2 26.3.1"}, "notes": ["A carrier's mass is the harmonic mean over directions.", "The distance to the next band is the least at one k-point, among the states within 0.1 eV of the edge.", "A density-of-states mass gives the effective density of states at 300 K, and can lie under the conductivity mass where a band isn't parabolic.", "Values are capped at 50 mₑ. A heavier mass is only rough, and the interpolation's noise can make it far too light.", "In reality an actinide's 5f bands are much changed by spin–orbit coupling and by correlation, which are left out, so the figures for any edge that is made of them are only a rough guide.", "The remaining notes are on the crystal's structure and ground state.", "Without spin–orbit coupling, the gap in r²SCAN+rVV10 of a halide of Tl or Pb is typically about 10% too narrow.", "With spin–orbit coupling a gap in r²SCAN+rVV10 is usually too narrow, so it needn't be nearer the real one than the gap without."], "caution": "Some of these results are doubtful; see the notes after them.", "values": {"electron_mass_mₑ": "over 50", "electron_masses_by_direction_mₑ": {"in the ab plane": "over 50", "along c": "over 50"}, "electron_density_of_states_mass_mₑ": 26, "effective_density_of_conduction_states_at_300_K_per_cm3": 3.3e+21, "conduction_bottom_at": "Γ", "distance_to_the_next_conduction_band_eV": 0.0, "hole_mass_mₑ": 1.0, "hole_masses_by_direction_mₑ": {"in the ab plane": 1.1, "along c": 0.82}, "hole_density_of_states_mass_mₑ": 0.96, "effective_density_of_valence_states_at_300_K_per_cm3": 2.4e+19, "valence_top_at": "Γ", "distance_to_the_next_valence_band_eV": 0.39}, "structure": {"cell": {"a": 7.153, "c": 13.025}, "sites": [["Na", "2c", "1/3", "2/3", 0.25], ["Tl", "2b", 0, 0, 0], ["Th", "2d", "2/3", "1/3", 0.25], ["Cl", "12i", 0.0088, 0.3746, 0.6322]], "relaxed_in": "r²SCAN+rVV10", "starting_structure": "a calculated one from the Alexandria database"}, "ground_state": {"method": "r²SCAN+rVV10", "program": "dft", "energy_above_hull_meV_per_atom": 58, "magnetic_order": "none"}, "notes_on_the_results": {"notes": ["Electrons, whose edge lies at Γ: 320 mₑ in the ab plane and 100 along c, with a harmonic mean of 190. Their density-of-states mass, with all bands and valleys, is 25.8 mₑ. At the edge's own wavevector, the next band lies 0.05 eV higher. Among the states within 0.1 eV of the edge, that vertical distance falls to zero.", "HSE06 puts the conduction bottom at M, so the electrons' masses may differ from these."], "on_the_method": {"known_error": "We have no test on bands as narrow as its electrons', whose masses depend strongly on the functional, and whose real carriers often hop as small polarons."}}, "run_times": {"this_property": ["r²SCAN+rVV10 single point with band energies, 6 runs (18 atoms, 32 k-points): from 8 s (bands at 20 k-points) to 48 s (bands at 320 k-points) on 16 vCPUs (Intel Xeon), summing to 2.3 min.", "BoltzTraP2, band interpolation and Boltzmann transport (18 atoms, 17 bands, 106 irreducible k-points): 17 s on 4 vCPUs (Intel Xeon).", "Together these used 38 vCPU-minutes."]}}